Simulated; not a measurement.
{"material": "amorphous Ge₁₄Te₃₆S₂₅Se₂₅", "nominal_atomic_percent": {"Ge": 14.0, "S": 25.0, "Se": 25.0, "Te": 36.0}, "how_its_cells_were_made": "A learned potential (a NEP) cooled 6 melts of about 100 atoms (starting temperature 1200 K) at 0.7 K/ps, under 0.3 GPa, and another, PET-MAD, annealed them. VASP, in r²SCAN+rVV10 without spin, then relaxed each glass's atoms and volume at 0 K. The melts were cooled under a load, which was chosen to bring six trial glasses near their measured densities. So fast a quench leaves more disorder than a real glass has, and the composition may really crystallise or unmix.", "cell": "Number 1 of 6. One cell's values scatter about the glass's.", "atoms_in_the_cell": {"Ge": 14, "S": 25, "Se": 25, "Te": 36}, "structure": {"method": "A learned potential's quench, last relaxed in r²SCAN+rVV10 by our DFT code.", "cubic_cell_side_angstrom": 14.695, "positions_angstrom": {"Ge": [[1.54, 8.47, 8.68], [0.2, 6.25, 6.39], [11.29, 4.39, 1.6], [12.41, 8.26, 11.71], [13.71, 1.94, 0.69], [11.89, 6.2, 14.0], [5.54, 6.7, 4.4], [1.63, 3.24, 1.22], [1.86, 11.27, 1.32], [3.36, 5.87, 2.57], [3.91, 6.28, 7.56], [13.27, 11.36, 0.27], [3.07, 6.21, 10.84], [3.94, 5.16, 13.98]], "S": [[5.87, 6.08, 6.52], [10.79, 4.24, 14.12], [0.19, 8.43, 6.9], [5.39, 4.97, 2.98], [4.38, 0.96, 9.81], [12.1, 6.92, 4.98], [0.9, 1.19, 1.71], [7.03, 10.37, 1.22], [3.02, 6.75, 0.55], [14.68, 3.76, 14.49], [3.55, 7.63, 3.94], [12.38, 12.58, 1.9], [9.42, 2.11, 6.67], [4.44, 5.17, 9.43], [13.97, 6.35, 4.33], [3.65, 8.43, 7.96], [1.1, 6.63, 9.85], [2.48, 4.68, 12.34], [12.52, 8.15, 9.51], [5.2, 10.86, 1.93], [12.47, 6.29, 1.45], [13.81, 9.23, 0.5], [11.8, 11.33, 13.25], [1.71, 4.46, 3.1], [13.12, 10.42, 11.97]], "Se": [[0.58, 12.52, 14.43], [6.08, 5.63, 13.18], [12.5, 10.31, 4.77], [1.01, 0.02, 5.7], [11.0, 10.46, 6.72], [13.39, 4.85, 7.66], [13.7, 6.42, 12.52], [10.49, 7.9, 13.09], [10.22, 13.73, 11.71], [12.89, 0.55, 13.68], [3.82, 10.54, 0.11], [6.6, 1.82, 12.22], [3.9, 3.07, 0.48], [7.52, 7.96, 4.06], [2.28, 5.07, 6.32], [14.08, 13.56, 10.9], [12.23, 2.42, 2.48], [3.9, 13.64, 13.25], [10.13, 0.03, 6.38], [4.96, 14.24, 0.51], [4.04, 8.12, 11.86], [4.86, 11.4, 10.13], [7.89, 1.25, 1.5], [9.45, 4.87, 3.02], [2.71, 14.49, 9.03]], "Te": [[0.09, 12.62, 6.9], [0.81, 0.94, 11.72], [1.85, 9.33, 12.35], [0.12, 2.95, 10.11], [4.76, 14.62, 5.07], [4.69, 12.4, 7.75], [2.59, 12.84, 3.25], [7.44, 7.96, 1.52], [7.08, 12.31, 11.06], [8.59, 13.4, 8.01], [10.11, 11.75, 1.93], [13.85, 2.8, 6.19], [7.58, 2.83, 5.23], [1.45, 1.84, 7.57], [2.03, 10.86, 5.04], [5.44, 2.13, 6.74], [5.59, 10.55, 5.9], [8.05, 11.75, 5.52], [7.07, 3.3, 14.18], [1.41, 10.7, 9.97], [12.3, 10.57, 8.86], [9.37, 7.51, 7.67], [10.23, 4.59, 10.68], [10.82, 4.86, 5.19], [10.84, 9.34, 3.17], [8.33, 9.88, 11.35], [11.51, 2.27, 9.78], [9.16, 0.77, 10.15], [7.57, 13.83, 0.2], [3.93, 1.37, 12.22], [7.14, 13.94, 3.98], [10.22, 0.33, 13.91], [7.58, 9.26, 8.71], [0.39, 9.56, 2.66], [12.97, 14.11, 8.73], [8.37, 5.17, 8.78]]}}, "density": {"method": "The volume that VASP's r²SCAN+rVV10 gave after the learned potential's quench.", "known_error": "It was about 4% under the measured density in 32 chalcogenide glasses and films.", "g_per_cm3": 4.39}, "thermal_conductivity": {"method": "Calculated by the harmonic theory of Allen and Feldman, in r²SCAN+rVV10 without spin, by our plane-wave PAW DFT code. That relaxed the cell's atoms again at its volume, to 0.003 eV/Å, and found its force constants by perturbation theory, at 300 eV and Γ. They were interpolated to 4×4×4 wavevectors. The long-ranged forces of the Born charges are left out in this cell, where the filled and empty levels at that k-point, which may be a defect's, lie within 0.5 eV, and the levels there are smeared by 0.05 eV. A mode's diffusivity sums its couplings to the others by the heat flux, and we gave that sum's delta function a Gaussian's standard deviation of 0.37 meV, which is four spacings of the lower half of the modes. The modes have Bose–Einstein statistics, and the structure is frozen at every temperature. Anharmonicity, the long free paths of sound waves, any electrons' heat and a film's interfaces are left out.", "known_error": "It usually reads low, and it failed its check on changes. For about 35 chalcogenide glasses and films at room temperature, it gave a median of about 0.75 of the measured value, and 0.6 to 1.15 for eight in ten. Most bulk selenides read about 0.7, as did Ge₂Sb₂Te₅, the best-measured film, while one laboratory's films and two Te-rich glasses mostly read high. It followed the changes among bulk Ge–Ga–Se glasses, but among like tellurides it did worse than assuming none. Other temperatures are unchecked, and many such glasses soften or crystallise below 600 K.", "at_300_k_w_per_m_k": 0.12, "along_x_y_and_z_at_300_k_w_per_m_k": [0.109, 0.102, 0.148], "by_temperature_w_per_m_k": {"100 K": 0.11, "150 K": 0.116, "200 K": 0.118, "250 K": 0.119, "300 K": 0.12, "400 K": 0.12, "500 K": 0.121, "600 K": 0.121}}, "run_times": ["r²SCAN+rVV10 relaxation, perturbation theory and Allen–Feldman sums in our DFT code (100 atoms): 843 s on 16 vCPUs (AMD EPYC)."]}